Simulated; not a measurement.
{"formula": "KY(TeO3)2", "space_group": "Pnma", "property": "an insulator's quasiparticle gap, as photoemission measures it", "method": {"name": "G₀W₀, starting from the crystal as relaxed in r²SCAN", "program": "dft", "settings": {"start": "HSE06"}, "as_run": ["G₀W₀ from HSE06, by the DFT code, on the structure that r²SCAN relaxed in the DFT code, with the screening's full dependence on frequency and without spin–orbit coupling or phonons."], "by_quantity": ["band gap, least direct gap: G₀W₀ from HSE06"], "in_general": "One step of many-body perturbation theory corrects a starting functional's band edges for screened exchange and correlation. Excitons, phonons and spin–orbit coupling, which usually lower absorption edges, are left out. Started from r²SCAN it averaged 0.1 eV above 24 simple solids' measured gaps, and started from HSE06 0.3, scattering by 0.2. From r²SCAN, shallow filled d levels left gaps too narrow, by 1.4 eV in CuCl and 0.5 in ZnO, probably partly because our basis is incomplete. The DFT code calculates the quasiparticle levels. Our own scripts extrapolate them in plane waves and k-points, interpolate the corrections onto the crystal's denser bands, and for heavy atoms may estimate spin–orbit coupling from its effect in r²SCAN."}, "notes": ["G₀W₀ from HSE06, by the DFT code, on the structure that r²SCAN relaxed in the DFT code, with the screening's full dependence on frequency and without spin–orbit coupling or phonons."], "structure": {"cell": {"a": 13.617, "b": 6.013, "c": 8.601}, "sites": [["K", "4c", 0.1277, 0.25, 0.002], ["Y", "4c", 0.4086, 0.25, 0.7882], ["Te", "4c", 0.1975, 0.25, 0.5055], ["Te", "4c", 0.4205, 0.25, 0.2205], ["O", "4c", 0.3318, 0.25, 0.5534], ["O", "4c", 0.4791, 0.25, 0.0242], ["O", "8d", 0.0099, 0.5135, 0.8065], ["O", "8d", 0.2012, 0.0106, 0.368]], "relaxed_in": "r²SCAN", "starting_structure": "a measured one from the Crystallography Open Database"}, "values": {"band_gap_by_G₀W₀_from_HSE06_in_eV": 5.63, "least_direct_gap_by_G₀W₀_from_HSE06_in_eV": 5.63, "excess_of_the_least_direct_gap_over_the_band_gap_by_G₀W₀_from_HSE06_in_eV": 0}, "notes_on_the_results": {"notes": ["Band gap by G₀W₀: 5.63 eV, direct, at Γ.", "In HSE06, G₀W₀'s two edge states lie 4.23 eV apart. With bare exact exchange in place of HSE06's exchange and correlation they would lie 10.9 eV apart, so screening takes back 5.2 eV. The quasiparticles' weights Z are 0.81 at the top and 0.84 at the bottom.", "Convergence: 8 k-points, with the screening and the empty bands cut off at 100 eV, give an unconverged 5.31 eV. Extrapolating the mesh, from 4 and 8 points, changes that by −0.01 eV. Extrapolating the basis, by runs with harder PAW files and cutoffs of up to 260 eV on a coarser mesh, from r²SCAN, and by a remainder that is fitted to higher cutoffs in small cells, changes it by +0.33 eV. The numerical error is about ±0.07 eV, mostly from the basis.", "Spin–orbit coupling changes r²SCAN's gap by under 0.02 eV."], "on_the_method": {"caveats": ["The numerical error is about ±0.07 eV, mostly from the basis."], "uncertainty_of_the_calculation": {"band gap": "0.07 eV"}}}, "run_times": {"this_calculation": ["G₀W₀@HSE06 quasiparticle energies with their ground state (40 atoms, 4 k-points, 1,775 bands, 100 eV screening cutoff): 84 s on 16 vCPUs (AMD EPYC).", "G₀W₀@HSE06 quasiparticle energies with their ground state (40 atoms, 8 k-points, 1,775 bands, 100 eV screening cutoff): 3.8 min on 60 vCPUs (AMD EPYC).", "G₀W₀@r²SCAN quasiparticle energies with their ground state (40 atoms, 2 k-points, 1,775 bands, 100 eV screening cutoff): 84 s on 4 vCPUs (AMD EPYC).", "G₀W₀@r²SCAN quasiparticle energies with their ground state (40 atoms, 2 k-points, 1,897 bands, 105 eV screening cutoff): 83 s on 16 vCPUs (AMD EPYC).", "G₀W₀@r²SCAN quasiparticle energies with their ground state, 2 runs (40 atoms, 2 k-points): 65 s (3,565 bands, 165 eV screening cutoff) and 4.8 min (6,880 bands, 260 eV screening cutoff) on 60 vCPUs (AMD EPYC).", "r²SCAN single point with band energies (40 atoms, 18 k-points, bands at 2 k-points): 25 s on 4 vCPUs (AMD EPYC).", "r²SCAN+SOC single point with band energies (40 atoms, 18 k-points, with a search for the band edges over many further k-points): 50 s on 16 vCPUs (AMD EPYC).", "Together these used 11 vCPU-hours."]}}